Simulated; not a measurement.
{"formula": "NaBi2MnO6", "space_group": "R3", "property": "refractive index and optical absorption", "method": {"name": "r²SCAN+U by independent particles, moved to HSE06's gap, without excitons, local fields, phonons or spin–orbit coupling", "program": "dft", "known_error": "We have no test on magnets, and in our tests on 54 other crystals with direct gaps over 1.2 eV, it missed the refractive index measured below the gap by 3% on average."}, "notes": ["In a magnet one shift for all transitions is crude, and those within an ion's own shell, which colour many such crystals, are missing. If p, d or f levels of Bi form a band edge, spin–orbit coupling mixes them, which can brighten a weak or forbidden transition, though not one that parity forbids.", "The onsets share the error of HSE06's gap. In our tests on 44 magnetic insulators of 3d metals, HSE06 missed the measured gap, mostly an edge of absorption, by 0.7 eV on average, and was usually too wide.", "Coordinates of k are in the reciprocal axes of the conventional cell.", "The remaining notes are on the crystal's structure and ground state.", "In our tests on oxides, the gap in r²SCAN with a U missed measured ones by 0.5 eV on average, and was about as often too wide as too narrow.", "r²SCAN+U can choose the wrong magnetic order, or give one to a crystal that really has none."], "caution": "Some of these results are doubtful; see the notes after them.", "structure": {"cell": {"a": 5.558, "c": 14.551}, "sites": [["Na", "3a", 0, 0, 0], ["Bi", "3a", 0, 0, 0.2142], ["Bi", "3a", 0, 0, 0.7263], ["Mn", "3a", 0, 0, 0.5166], ["O", "9b", 0.0177, 0.7424, 0.6007], ["O", "9b", 0.0805, 0.3468, 0.1149]], "relaxed_in": "r²SCAN+U (U = 1.7 eV on Mn)", "starting_structure": "a calculated one from the Alexandria database"}, "values": {"refractive_index_at_long_wavelengths": 2.63, "electronic_permittivity": 6.91, "refractive_index_at_589_nm": 2.74, "refractive_index_at_589_nm_by_polarisation": {"across c": 2.87, "along c": 2.47}, "birefringence_at_long_wavelengths": 0.148, "birefringence_at_589_nm": 0.393, "abbe_number": null, "onset_of_direct_absorption_at_1_per_μm_eV": 1.44, "onset_above_band_gap_eV": 0.17, "onset_of_direct_absorption_at_10_per_μm_eV": 1.52, "direct_absorption_at_589_nm_per_μm": 0.12, "efficiency_of_an_ideal_solar_cell_0.5_μm_thick_by_direct_absorption_percent": 21.0}, "ground_state": {"method": "r²SCAN+U", "program": "dft", "energy_above_hull_meV_per_atom": 57, "magnetic_order": "ferromagnetic"}, "notes_on_the_results": {"notes": ["Every transition is moved up by 0.61 eV, which makes the least direct gap 1.41 eV, as in HSE06. The band gap in HSE06 is 1.27 eV, and without a phonon or the flip of a spin nothing is absorbed between the two.", "The transition across r²SCAN+U's least direct gap, at the zone-boundary point k = (0, 0, 1.5), is weak: its Kane energy 2|p|²/m is 0.21 eV, as a mean over polarisations (0.00 across c and 0.62 along c). The first transition at that point whose mean Kane energy is 1 eV or more lies 2.91 eV higher.", "The polarisations' onsets lie close together: their spread, from where one reaches 1 per μm to where all do, is 0.06 eV.", "Up to 8 eV, the mean ε₂, smoothed by 0.1 eV, has 8 peaks, of which the lowest in energy and the most prominent are 3.5 at 1.6 eV, 4.2 at 2.8 eV, 6.6 at 4.2 eV and 7.0 at 6.7 eV.", "Light of 589 nm lies above the direct gap, so the index there is the real part of a complex one, which we haven't tested and which can change fast with the wavelength. The mean index rises by 0.7945 from 656 to 486 nm, for an Abbe number of 2.2, which doesn't count, since the crystal absorbs at or near those wavelengths.", "Sunlight (AM1.5G) offers 36.7 mA/cm² above the band gap of 1.27 eV, of which a film 500 nm thick on a mirror, with no reflection at its front, absorbs 23.7 by direct transitions. With only the radiative loss of a perfect absorber with that gap, a film's efficiency would be 21.0%."]}, "run_times": {"this_property": ["HSE06 single point with band energies (10 atoms, 4×4×4 k-mesh, bands at 3 k-points, spin-polarised): 40 s on 16 vCPUs (Intel Xeon).", "r²SCAN+U single point with independent-particle optics (10 atoms, 392 k-points, 81 bands, k·p interpolation between the k-points, spin-polarised): 53 s on 16 vCPUs (Intel Xeon).", "r²SCAN+U single point with independent-particle optics (10 atoms, 392 k-points, 1 k-point for the optics, 19 empty bands, spin-polarised): 21 s on 16 vCPUs (AMD EPYC).", "Together these used 30 vCPU-minutes."]}}